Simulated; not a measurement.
{"formula": "YHfB4", "space_group": "P6/mmm", "property": "relaxed structure and formation energy", "method": {"name": "r²SCAN", "program": "dft", "known_error": "On alloys and other crystals with few anions or none in our tests, it missed measured formation enthalpies by 0.05 eV per atom and volumes by 1.5% on average. Its competing phases and elements may have used one too. Put on one zero, their energies agreed within 0.13 meV per atom in nine of ten, but about one magnetic run in fifty ended in another state."}, "notes": ["A learned potential took the relaxation's first steps, and DFT finished it. No distortion of lower symmetry was looked for, except any that an order of spins or orbitals brings, so the crystal may be unstable against one.", "The values with spin–orbit coupling rest on a further run, with no atom moved. All the others leave it out.", "The hull is built from a list of measured and predicted phases of these elements, in the same method. Most of those were relaxed by a learned potential and then loosely by DFT, which in a few left the potential's cell as it was.", "In our tests the cohesive energies of 22 transition metals missed by 0.4 eV per atom on average, and a compound carries its elements' errors in proportion.", "The states at the Fermi level are averaged over about 0.1 eV.", "The formation energy is relative to hcp Y (ferromagnetic in r²SCAN, unlike the real metal; the moments lower that metal by about 40 meV per Y atom), hcp Hf and α-rhombohedral B.", "Our list of phases has no other structure of this formula, so none was compared."], "structure": {"cell": {"a": 3.2, "c": 7.385}, "sites": [["Y", "1a", 0, 0, 0], ["Hf", "1b", 0, 0, 0.5], ["B", "4h", "1/3", "2/3", 0.2684]], "relaxed_in": "r²SCAN", "before_relaxation": {"source": "a calculated one from the Open Quantum Materials Database", "space_group": "P6/mmm", "cell": {"a": 3.204, "c": 7.374}, "sites": [["Y", "1a", 0, 0, 0], ["Hf", "1b", 0, 0, 0.5], ["B", "4h", "1/3", "2/3", 0.2678]]}}, "values": {"formation_energy_eV_per_atom": -0.862, "energy_above_hull_meV_per_atom": 0, "cohesive_energy_eV_per_atom": 6.74, "band_gap_eV": 0.0, "states_at_fermi_level_per_eV_per_atom": 0.21, "unenhanced_sommerfeld_coefficient_mJ_per_K2_per_mol_of_atoms": 0.49, "density_g_per_cm3": 7.88, "volume_Å3_per_atom": 10.91, "magnetic_order": "none", "formation_energy_with_spin_orbit_eV_per_atom": -0.861, "band_gap_with_spin_orbit_eV": 0.0, "states_at_fermi_level_with_spin_orbit_per_eV_per_atom": 0.21, "dimensions_of_bonding": 3, "is_polar": false, "nearest_neighbours_Å": {"B–B": 1.85, "Hf–B": 2.52, "Y–B": 2.71}, "neighbours": {"Y": "12 B at 2.71 Å, 6 Y at 3.20 Å and 2 Hf at 3.69 Å", "Hf": "12 B at 2.52 Å, 6 Hf at 3.20 Å and 2 Y at 3.69 Å", "B": "3 B at 1.85 Å, 3 Hf at 2.52 Å and 3 Y at 2.71 Å"}, "lowest_mixture_of_other_formulas": [{"formula": "HfB2", "space_group": "P6/mmm", "share_of_atoms": 0.5, "formation_energy_eV_per_atom": -1.07, "structure_is_from": "the Materials Project"}, {"formula": "YB2", "space_group": "P6/mmm", "share_of_atoms": 0.5, "formation_energy_eV_per_atom": -0.629, "structure_is_from": "the Materials Project"}], "energy_above_that_mixture_meV_per_atom": -12}, "notes_on_the_results": {"notes": ["The relaxed crystal is itself among the listed phases, one from OQMD.", "No lower state came from starting with parallel spins."]}, "run_times": {"relaxation_and_ground_state": ["The learned potential PET-MAD, first guess at the structure, which DFT may not use (6 atoms): 13 s on 4 vCPUs (AMD EPYC).", "r²SCAN single point, 5 runs (6 atoms): from 5 s (605 k-points, light settings) to 9 s (1,792 k-points) on 4 vCPUs (AMD EPYC), summing to 35 s.", "r²SCAN relaxation (6 atoms, 720 k-points, 4 steps): 9 s on 4 vCPUs (AMD EPYC).", "r²SCAN relaxation (6 atoms, 1,792 k-points, 4 steps): 7 s on 16 vCPUs (AMD EPYC).", "r²SCAN single point with band energies (6 atoms, 864 k-points, bands at 260 k-points): 11 s on 4 vCPUs (AMD EPYC).", "r²SCAN single point with density of states (6 atoms, 324 k-points, 2,592-point k-mesh for the density of states): 10 s on 4 vCPUs (AMD EPYC).", "r²SCAN+SOC single point with density of states (6 atoms, 324 k-points, 2,592-point k-mesh for the density of states): 9 s on 16 vCPUs (AMD EPYC).", "Together these used 9.5 vCPU-minutes."]}}